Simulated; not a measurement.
{"title": "On amorphous SiO₂ with 4.1 F per nm², NbCl₅ hands one Cl to one Si atom, and leaves with one of the surface's halogen atoms", "sort": "barrier of a ligand exchange", "process": "A model of a step in thermal atomic layer etching. Materials and reagents are varied systematically, so this pair needn't be a known or workable etch.", "equation": "F* + NbCl₅ → Cl* + NbFCl₄", "notation": "A star marks what is bound to the surface. Each gas is the one written molecule, though some would condense or form dimers, as those of Al and Ga do strongly.", "surface": "amorphous SiO₂ with 4.1 F per nm². The reacting atom is one of the top Si atoms, chosen for its bonds to F. It starts with 3 O and 1 F as neighbours, of which 1 F is terminal. Only paths that hand the ligand to that atom were searched.", "series": [{"series": "On fluorides and fluorinated surfaces, NbCl₅ hands one Cl to a metal atom, and leaves with one of the surface's halogen atoms", "what_changes": "the surface", "here": "amorphous SiO₂ with 4.1 F per nm²"}, {"series": "On amorphous SiO₂ with 4.1 F per nm², a reagent hands one Cl to one Si atom, and leaves with one of the surface's halogen atoms", "what_changes": "the reagent", "here": "NbCl₅"}], "method": {"slab": "The slab was cut from a glass that the learned potential PET-MAD-S 1.6 quenched from the melt, and that r²SCAN+rVV10 relaxed to zero stress. Its lower part is held, and the cut bonds there are capped with H or OH. That potential chose which silanols to condense, and annealed the top, and r²SCAN+rVV10 then chose among several forms. F took the place of every silanol's OH, and one Si bears two. A search with that potential then led to a lower form of its top, which DFT confirmed and relaxed. For this record DFT relaxed all but the 43 held atoms of the slab's 95 (Si₂₉H₆O₅₄F₆), in a periodic cell of 12.05 by 12.04 Å at 91° (1.45 nm²) that is 27.5 Å high.", "dft": "Plane-wave PAW DFT, with a cutoff of 570 eV (around which the plane waves fade out), the Γ point alone, Gaussian smearing of 0.02 eV and a dipole correction. Each gas is one molecule in a box, at the same cutoff. Structures were converged on r²SCAN+rVV10's own forces, to 0.03 eV/Å unless a doubt says otherwise, by our optimiser, in which a learned potential only chooses the next point. Each energy is then a single point with a search for lower electronic states, magnetic ones included. The values in HSE06-D3(BJ), rev-vdW-DF2, RPBE and ωB97M-V are such single points on r²SCAN+rVV10's structures, and not those methods' own minima or saddles. RPBE has no dispersion term, so can put a state that dispersion binds, as it does a large adsorbed molecule, far too high.", "search": "Paths were searched with the potential PET-MAD (PET-MAD-S 1.6, learned from r²SCAN without spin), with D3(BJ) added. From 5 choices of reacting atoms it relaxed 224 poses with the bonds half made, tried to climb from 35 of them to saddles, and drove the bonds from 20 other starts, and found 44 paths, repeats included. 3 of the lowest paths were then tried in DFT. The record gives one that runs downhill from the gas if there is one, and otherwise the lowest, preferring those without side reactions. Each saddle has a negative curvature in DFT, and was followed down on both sides. A lower path, or another reaction altogether, may exist. Any barrier between the gas and the path's start wasn't searched for in DFT. Where a path's products lie above its saddle, it was ranked mostly by their energy in the potential. The potential also searched for deeper bound states, from about 30 starts in which the ligand had already passed. By the potential, none was deep enough for its rise to the products to exceed the path's largest.", "zero_point_terms": "They are harmonic, from the vibrations of 11 atoms at and around the reacting bonds, with all the others held.", "warnings": "The optimiser's points go through the program's interface for dynamics, which can warn of a trajectory's energy whenever the search jumps to an unrelated structure. A real change of electronic state at a given structure shows against its single point, and is then listed as a doubt."}, "known_errors": ["This sort missed our check against the temperatures at which chlorosilanes begin to exchange Cl for F on fluoride powders, which tests only an order. Over 14 cases, the path's highest point over the free reagent in r²SCAN+rVV10 put 16 of 22 like pairs (73%) in the measured order, where the mark was 75% and chance gives 50%. No other reagent or sort of surface was tested. Si(CH₃)₄, which doesn't react, lay above SiCl₄ on 5 of the 5 fluorides that have both values, where the mark was 5 of 6. No single step's measured barrier was found.", "A search with twice the effort and another seed led DFT to a highest saddle or a product over 0.1 eV lower in 8 of 28 repeated cases (by up to 1.19 eV), and to another sort of outcome in 3. On bare oxides alone, it found a lower one in 4 of 7. A finer k-mesh changed 14 cases' energies by 0.003 eV on average (0.4% of their mean size), and by at most 0.01.", "Molecules and crystals passed our check of the changes between like cases, against measured or tabulated enthalpies, which include the vibrations that these energies lack. r²SCAN+rVV10's mean errors, with their shares of the enthalpies' mean size, were 0.17 eV (5%) for 19 sublimations of halides, 0.10 eV (9%) for 13 gaseous dimers and adducts, 0.31 eV (33%) for 9 gas reactions that each exchange two to four F for Cl (half of it from InF₃ alone) and 0.33 eV (35%) for 4 reactions that form gaseous acetylacetonates. In the first two groups its values mostly lie above the enthalpies. On r²SCAN+rVV10's structures the four shares were 4, 8, 50 and 52% in HSE06-D3(BJ); 11, 10, 39 and 46% in rev-vdW-DF2; 43, 42, 41 and 53% in RPBE; 4, 5, 35 and 24% in ωB97M-V.", "Energies are electronic ones, extrapolated to no smearing, with no zero-point, thermal or entropy terms and no spin–orbit coupling. They hold for this slab and coverage, and the slab's size wasn't varied for this case."], "reacting_bonds": {"site_and_mechanism": "Nb goes to a terminal F of the same Si atom", "bonds_to_form": ["Cl98–Si75", "Nb96–F90"], "bonds_to_break": ["Nb96–Cl98"], "bonds_free_to_break_or_stay": ["F90–Si75"]}, "outcome": "Two saddles were found on the path.", "values": [{"quantity": "barrier", "definition": "The energy of saddle 1 less that of the adsorbed complex. It's the path's largest rise from a minimum to a later saddle. The path itself starts 0.07 eV above the latter, and no barrier between those two was calculated.", "eV": {"r²SCAN+rVV10": 1.28, "HSE06-D3(BJ)": 1.35, "rev-vdW-DF2": 1.23, "RPBE": 1.14, "ωB97M-V": 1.31}, "agreement": "The slab's 4 methods with dispersion span 0.12 eV, or 9% of r²SCAN+rVV10's value.", "zero_point_term_to_add_eV": {"r²SCAN+rVV10": -0.01}}, {"quantity": "saddle's energy from the gas", "definition": "The energy of saddle 1 less that of the reactants apart. It's negative where the saddle lies below the gas's level.", "eV": {"r²SCAN+rVV10": 0.59, "HSE06-D3(BJ)": 0.58, "rev-vdW-DF2": 0.7, "RPBE": 1.57, "ωB97M-V": 0.57}, "agreement": "The slab's 4 methods with dispersion agree on the sign, and span 0.13 eV, or 22% of r²SCAN+rVV10's value. RPBE, without dispersion, has the same sign as r²SCAN+rVV10.", "zero_point_term_to_add_eV": {"r²SCAN+rVV10": 0.0}}, {"quantity": "reverse barrier", "definition": "The energy of saddle 1 less that of the path's end. It's the largest such rise on the way back from the path's end.", "eV": {"r²SCAN+rVV10": 0.73, "HSE06-D3(BJ)": 0.76, "rev-vdW-DF2": 0.7, "RPBE": 0.95, "ωB97M-V": 0.78}, "agreement": "The slab's 4 methods with dispersion span 0.08 eV, or 11% of r²SCAN+rVV10's value.", "zero_point_term_to_add_eV": {"r²SCAN+rVV10": 0.0}}, {"quantity": "largest rise", "definition": "Each method's own largest rise from one state to a later one, between the reactants and the products, among the states that it calculated. In r²SCAN+rVV10 it's from the adsorbed complex to saddle 1.", "eV": {"r²SCAN+rVV10": 1.28, "HSE06-D3(BJ)": 1.35, "rev-vdW-DF2": 1.23, "RPBE": 1.57, "ωB97M-V": 1.31}, "agreement": "The slab's 4 methods with dispersion span 0.12 eV, or 9% of r²SCAN+rVV10's value.", "zero_point_term_to_add_eV": {"r²SCAN+rVV10": -0.01}}, {"quantity": "adsorption energy", "definition": "The energy of the adsorbed complex less that of the reactants apart. It's negative where the gas binds. That state is a chemically bound adduct, with Nb96–F91 formed. Only places near the reacting sites were searched.", "eV": {"r²SCAN+rVV10": -0.7, "HSE06-D3(BJ)": -0.77, "rev-vdW-DF2": -0.53, "RPBE": 0.43, "ωB97M-V": -0.74}, "agreement": "The slab's 4 methods with dispersion agree on the sign, and span 0.24 eV, or 34% of r²SCAN+rVV10's value. RPBE, without dispersion, has the opposite sign to r²SCAN+rVV10.", "zero_point_term_to_add_eV": {"r²SCAN+rVV10": 0.01}}, {"quantity": "reaction energy", "definition": "The energy of the products apart less that of the reactants apart. It's negative where the step releases energy. The surface after was relaxed from this path's end, and may not be in its lowest form.", "eV": {"r²SCAN+rVV10": 0.33, "HSE06-D3(BJ)": 0.33, "rev-vdW-DF2": 0.3, "RPBE": 0.26, "ωB97M-V": 0.26}, "agreement": "The slab's 4 methods with dispersion agree on the sign, and span 0.07 eV, or 21% of r²SCAN+rVV10's value. RPBE, without dispersion, has the same sign as r²SCAN+rVV10.", "zero_point_term_to_add_eV": {"r²SCAN+rVV10": -0.02}}, {"quantity": "reaction energy before anything leaves", "definition": "The energy of the path's end less that of the reactants apart.", "eV": {"r²SCAN+rVV10": -0.14, "HSE06-D3(BJ)": -0.18, "rev-vdW-DF2": 0.0, "RPBE": 0.63, "ωB97M-V": -0.21}, "agreement": "The slab's 4 methods with dispersion span 0.21 eV, or 150% of r²SCAN+rVV10's value. RPBE, without dispersion, has the opposite sign to r²SCAN+rVV10.", "zero_point_term_to_add_eV": {"r²SCAN+rVV10": 0.0}}, {"quantity": "desorption energy of what leaves", "definition": "The energy of the products apart less that of the path's end. It includes the surface's relaxation afterwards, and no barrier to it was searched for.", "eV": {"r²SCAN+rVV10": 0.47, "HSE06-D3(BJ)": 0.51, "rev-vdW-DF2": 0.31, "RPBE": -0.37, "ωB97M-V": 0.47}, "agreement": "The slab's 4 methods with dispersion agree on the sign, and span 0.20 eV, or 43% of r²SCAN+rVV10's value. RPBE, without dispersion, has the opposite sign to r²SCAN+rVV10.", "zero_point_term_to_add_eV": {"r²SCAN+rVV10": -0.02}}], "rate_constants": {"about": "log₁₀ of rates in s⁻¹ over one saddle at one site, by harmonic transition-state theory. Each takes its method's energies, and r²SCAN+rVV10's quantum vibrations of the atoms that the zero-point terms cover, with those under 50 cm⁻¹ raised to that. The spread is that of the methods with dispersion. It isn't the whole error, since tunnelling, other paths, anharmonic motion and the other atoms' entropy are left out. None is given where a barrier is too low for the theory, or from a molecule that the method binds by under 3kT. They haven't been checked against measurements, and aren't rates of growth or etching.", "tables": [{"of": "From the gas over saddle 1. It's for a free site and an ideal gas at 1 Torr, and holds while adsorbed molecules mostly desorb again. None is given where they would mostly fill the site.", "rates": [{"celsius": 150, "log10_per_second": {"r²SCAN+rVV10": -7.9, "HSE06-D3(BJ)": -7.8, "rev-vdW-DF2": -9.2, "RPBE": -19.7, "ωB97M-V": -7.7}, "spread_in_decades": 1.5}, {"celsius": 250, "log10_per_second": {"r²SCAN+rVV10": -6.4, "HSE06-D3(BJ)": -6.3, "rev-vdW-DF2": -7.5, "RPBE": -15.9, "ωB97M-V": -6.3}, "spread_in_decades": 1.2}, {"celsius": 350, "log10_per_second": {"r²SCAN+rVV10": -5.4, "HSE06-D3(BJ)": -5.3, "rev-vdW-DF2": -6.3, "RPBE": -13.4, "ωB97M-V": -5.3}, "spread_in_decades": 1.0}]}, {"of": "From the adsorbed complex over saddle 1. The molecule can desorb instead, so this doesn't rank gases by how readily they react.", "rates": [{"celsius": 150, "log10_per_second": {"r²SCAN+rVV10": -3.3, "HSE06-D3(BJ)": -4.1, "rev-vdW-DF2": -2.7, "RPBE": null, "ωB97M-V": -3.6}, "spread_in_decades": 1.4}, {"celsius": 250, "log10_per_second": {"r²SCAN+rVV10": -0.4, "HSE06-D3(BJ)": -1.0, "rev-vdW-DF2": 0.1, "RPBE": null, "ωB97M-V": -0.7}, "spread_in_decades": 1.1}, {"celsius": 350, "log10_per_second": {"r²SCAN+rVV10": 1.5, "HSE06-D3(BJ)": 1.0, "rev-vdW-DF2": 2.0, "RPBE": null, "ωB97M-V": 1.3}, "spread_in_decades": 1.0}]}, {"of": "Backwards from the path's end over saddle 1. The molecule can desorb instead, so this doesn't rank gases by how readily they react.", "rates": [{"celsius": 150, "log10_per_second": {"r²SCAN+rVV10": 2.9, "HSE06-D3(BJ)": 2.5, "rev-vdW-DF2": 3.2, "RPBE": null, "ωB97M-V": 2.3}, "spread_in_decades": 0.9}, {"celsius": 250, "log10_per_second": {"r²SCAN+rVV10": 4.6, "HSE06-D3(BJ)": 4.3, "rev-vdW-DF2": 4.8, "RPBE": null, "ωB97M-V": 4.1}, "spread_in_decades": 0.7}, {"celsius": 350, "log10_per_second": {"r²SCAN+rVV10": 5.7, "HSE06-D3(BJ)": 5.4, "rev-vdW-DF2": 5.9, "RPBE": null, "ωB97M-V": 5.3}, "spread_in_decades": 0.6}]}]}, "states": {"about": "All of these are r²SCAN+rVV10's, unless a key names another method. An atom's number is its place in the cell, and a bonded neighbour is any atom within about 1.3 times the sum of the covalent radii, which at a saddle can be a mere contact. Energies count from the surface before the step, with any arriving gas far away. An imaginary wavenumber is from DFT's curvature along a direction that the optimiser's model gave, so its size is a lower limit. A slab's gap and edges are those of the whole thin slab at its k-points, surface states and underside included, so they aren't the material's own. Where a molecule has no bound empty level, its LUMO is a state of its box. The dipole is the whole cell's, and is positive where its positive end is on top.", "in_order": [{"state": "the surface before the step", "is": "a minimum", "lengths_Å": {"F90–Si75": 1.56}, "bonded_neighbours_Å": {"Si75": "F90 1.56, O89 1.61, O80 1.61, O73 1.61", "F90": "Si75 1.56"}, "bader_charges_e": {"Si75": 3.37, "F90": -0.85}, "gap_eV": {"r²SCAN+rVV10": 6.57, "HSE06-D3(BJ)": 7.71}, "band_edges_from_the_vacuum_eV": {"r²SCAN+rVV10": {"highest_filled": -9.01, "lowest_empty": -2.44}, "HSE06-D3(BJ)": {"highest_filled": -9.99, "lowest_empty": -2.28}}, "dipole_e_Å": -1.03}, {"state": "the arriving gas", "is": "a molecule of NbCl₅", "lengths_Å": {"Nb96–Cl98": 2.32}, "bonded_neighbours_Å": {"Nb96": "Cl100 2.27, Cl99 2.27, Cl101 2.27, Cl98 2.32, Cl97 2.32", "Cl98": "Nb96 2.32"}, "bader_charges_e": {"Nb96": 2.41, "Cl98": -0.51}, "homo_lumo_gap_eV": {"r²SCAN+rVV10": 3.18, "HSE06-D3(BJ)": 4.05}}, {"state": "the adsorbed complex", "is": "a minimum off the path, the lowest that was found with the gas whole, which may lie at another site", "energy_eV": -0.7, "lengths_Å": {"Nb96–Cl98": 2.35, "Nb96–F91": 2.51, "Nb96–Si71": 4.0}, "bonded_neighbours_Å": {"Si71": "F91 1.60, O66 1.60, O65 1.61, O78 1.61", "F91": "Si71 1.60, Nb96 2.51", "Nb96": "Cl101 2.24, Cl100 2.30, Cl97 2.31, Cl99 2.33, Cl98 2.35, F91 2.51", "Cl98": "Nb96 2.35"}, "bader_charges_e": {"Si71": 3.37, "F91": -0.88, "Nb96": 2.45, "Cl98": -0.53, "sum over the atoms from the gas": 0.02}, "gap_eV": {"r²SCAN+rVV10": 2.88, "HSE06-D3(BJ)": 3.75}, "dipole_e_Å": -0.97, "other_bonds_since_the_reactants": "F91–Nb96 formed"}, {"state": "the path's start", "is": "a minimum", "energy_eV": -0.62, "lengths_Å": {"Cl98–Si75": 3.9, "Nb96–F90": 2.72, "Nb96–Cl98": 2.33, "F90–Si75": 1.59}}, {"state": "saddle 1", "is": "a saddle", "energy_eV": 0.59, "lengths_Å": {"Cl98–Si75": 2.4, "Nb96–F90": 2.17, "Nb96–Cl98": 2.52, "F90–Si75": 1.75}, "angles_deg": {"Nb96–Cl98–Si75": 90, "F90–Si75–Cl98": 76, "Cl98–Nb96–F90": 67, "Si75–F90–Nb96": 125}, "imaginary_wavenumber_per_cm": 49, "bonded_neighbours_Å": {"Si75": "O89 1.61, O80 1.64, O73 1.64, F90 1.75, Cl98 2.40", "F90": "Si75 1.75, Nb96 2.17", "Nb96": "F90 2.17, Cl99 2.25, Cl97 2.25, Cl100 2.31, Cl101 2.32, Cl98 2.52", "Cl98": "Si75 2.40, Nb96 2.52"}, "bader_charges_e": {"Si75": 3.32, "F90": -0.84, "Nb96": 2.49, "Cl98": -0.63}, "gap_eV": {"r²SCAN+rVV10": 3.02, "HSE06-D3(BJ)": 3.91}, "dipole_e_Å": -0.65}, {"state": "intermediate 1", "is": "a minimum", "energy_eV": 0.04, "lengths_Å": {"Cl98–Si75": 2.05, "Nb96–F90": 1.9, "Nb96–Cl98": 3.04, "F90–Si75": 2.97}}, {"state": "saddle 2", "is": "a saddle", "energy_eV": 0.09, "lengths_Å": {"Cl98–Si75": 2.02, "Nb96–F90": 1.9, "Nb96–Cl98": 3.49, "F90–Si75": 3.14}, "angles_deg": {"Nb96–Cl98–Si75": 102, "F90–Si75–Cl98": 73, "Cl98–Nb96–F90": 65, "Si75–F90–Nb96": 119}, "imaginary_wavenumber_per_cm": 21, "bonded_neighbours_Å": {"Si75": "O89 1.61, O73 1.61, O80 1.61, Cl98 2.02", "F90": "Nb96 1.90", "Nb96": "F90 1.90, Cl97 2.25, Cl101 2.27, Cl99 2.31, Cl100 2.31", "Cl98": "Si75 2.02"}, "bader_charges_e": {"Si75": 3.31, "F90": -0.65, "Nb96": 2.54, "Cl98": -0.77}, "gap_eV": {"r²SCAN+rVV10": 3.27, "HSE06-D3(BJ)": 4.2}, "dipole_e_Å": -0.93}, {"state": "the path's end", "is": "a minimum", "energy_eV": -0.14, "lengths_Å": {"Cl98–Si75": 2.01, "Nb96–F90": 1.87, "Nb96–Cl98": 4.08, "F90–Si75": 4.34}, "bonded_neighbours_Å": {"Si75": "O89 1.61, O80 1.62, O73 1.62, Cl98 2.01", "F90": "Nb96 1.87", "Nb96": "F90 1.87, F94 2.56, Cl101 2.24, Cl99 2.30, Cl100 2.32, Cl97 2.32", "Cl98": "Si75 2.01"}, "bader_charges_e": {"Si75": 3.3, "F90": -0.62, "Nb96": 2.58, "Cl98": -0.77}, "gap_eV": {"r²SCAN+rVV10": 3.1, "HSE06-D3(BJ)": 3.98}, "dipole_e_Å": -1.03, "other_bonds_since_the_reactants": "F94–Nb96 formed"}, {"state": "the surface after the step", "is": "a minimum", "lengths_Å": {"Cl98–Si75": 2.01}, "bonded_neighbours_Å": {"Si75": "O89 1.61, O80 1.62, O73 1.62, Cl98 2.01", "Cl98": "Si75 2.01"}, "bader_charges_e": {"Si75": 3.3, "Cl98": -0.77}, "gap_eV": {"r²SCAN+rVV10": 6.57, "HSE06-D3(BJ)": 7.49}, "band_edges_from_the_vacuum_eV": {"r²SCAN+rVV10": {"highest_filled": -8.93, "lowest_empty": -2.36}, "HSE06-D3(BJ)": {"highest_filled": -9.68, "lowest_empty": -2.19}}, "dipole_e_Å": -0.96}, {"state": "the leaving gas", "is": "a molecule of NbCl₄F", "lengths_Å": {"Nb96–F90": 1.87}, "bonded_neighbours_Å": {"F90": "Nb96 1.87", "Nb96": "F90 1.87, Cl101 2.27, Cl97 2.27, Cl100 2.27, Cl99 2.32"}, "bader_charges_e": {"F90": -0.61, "Nb96": 2.54}, "homo_lumo_gap_eV": {"r²SCAN+rVV10": 3.63, "HSE06-D3(BJ)": 4.54}}]}, "structures": {"about": "Positions in Å of the reacting groups and the atoms that hold them, with the vacuum along +z. The minima and saddles are r²SCAN+rVV10's. The slab is periodic in its plane, so two bonded atoms may be printed a cell apart.", "the path's start": "O73 2.80 8.60 15.18; Si75 1.73 7.44 15.49; O80 0.34 8.07 15.99; O89 1.47 6.47 14.26; F90 2.31 6.53 16.66; F94 6.81 2.71 16.00; Nb96 3.16 3.96 16.92; Cl97 4.88 5.18 17.84; Cl98 1.14 3.60 15.81; Cl99 3.86 1.86 17.20; Cl100 4.07 4.49 14.82; Cl101 1.94 4.32 18.84", "saddle 1": "O73 2.69 8.68 15.12; Si75 1.84 7.34 15.52; O80 0.43 8.06 15.95; O89 1.45 6.38 14.29; F90 3.36 6.53 15.85; F94 6.84 2.69 16.01; Nb96 3.80 5.38 17.64; Cl97 5.97 5.44 17.06; Cl98 1.35 5.96 17.42; Cl99 3.68 4.23 19.56; Cl100 3.31 3.59 16.26; Cl101 3.91 7.48 18.63", "saddle 2": "O73 2.93 8.46 15.30; Si75 1.75 7.39 15.58; O80 0.37 8.16 15.91; O89 1.53 6.41 14.32; F90 4.64 6.18 15.31; F94 6.92 2.57 16.04; Nb96 5.42 5.36 16.83; Cl97 7.48 5.54 15.95; Cl98 2.08 6.27 17.24; Cl99 6.03 4.16 18.70; Cl100 4.05 3.59 16.23; Cl101 5.14 7.23 18.08", "the path's end": "O73 2.73 8.61 15.11; Si75 1.72 7.42 15.54; O80 0.30 8.07 15.97; O89 1.47 6.41 14.32; F90 5.27 4.95 15.81; F94 6.79 2.71 15.99; Nb96 6.14 4.71 17.45; Cl97 7.99 5.64 16.39; Cl98 2.45 6.40 17.11; Cl99 7.55 3.51 18.82; Cl100 4.41 3.25 17.97; Cl101 5.58 6.46 18.73"}, "notes_on_the_results": {"doubts": ["This is one patch of 1.5 nm² of one glass, whose sites differ from each other and from other patches'. It has strained small rings, and hollows about 5 Å deep. Its highest filled level lies at its back."]}, "run_times": ["search for a molecule's low forms with the learned potential OrbMol-v2, 2 runs (6 atoms): 14 to 24 s each on 8 vCPUs (AMD EPYC, Intel Xeon).", "search for the step's paths with the learned potential PET-MAD and D3(BJ) (101 atoms): 2,844 s on 16 vCPUs (AMD EPYC).", "r²SCAN+rVV10 relaxation, with the learned potential PET-MAD choosing the steps, 8 runs (95 to 101 atoms): 51 to 128 s each on 16 vCPUs (AMD EPYC, Intel Xeon).", "r²SCAN+rVV10 single point, with a search for lower electronic states, 13 runs (95 to 101 atoms): 45 to 166 s each on 16 vCPUs (AMD EPYC, AMD EPYC 9755, Intel Xeon).", "r²SCAN+rVV10 relaxation of a molecule in the DFT code, with the learned potential PET-MAD choosing the steps, 3 runs (6 atoms): 38 to 47 s each on 8 vCPUs (AMD EPYC, Intel Xeon).", "r²SCAN+rVV10 single point of a molecule in the DFT code, with a search for lower electronic states, 6 runs (6 atoms): 46 to 87 s each on 8 vCPUs (AMD EPYC, Intel Xeon).", "r²SCAN+rVV10 search for saddles and their ends in the DFT code, with the learned potential PET-MAD choosing the steps (101 atoms): 877 s on 16 vCPUs (AMD EPYC).", "rev-vdW-DF2 single point of a molecule in the DFT code, with a search for lower electronic states, 4 runs (6 atoms): 37 to 49 s each on 8 vCPUs (AMD EPYC, Intel Xeon).", "RPBE single point of a molecule in the DFT code, with a search for lower electronic states, 4 runs (6 atoms): 18 to 26 s each on 8 vCPUs (AMD EPYC, Intel Xeon).", "HSE06-D3(BJ) single point of a molecule in the DFT code, with a search for lower electronic states, 2 runs (6 atoms): 22 to 38 s each on 8 vCPUs (AMD EPYC, Intel Xeon).", "ωB97M-V single point of a molecule in the DFT code, with a search for lower electronic states, 2 runs (6 atoms): 108 to 125 s each on 8 vCPUs (Intel Xeon).", "rev-vdW-DF2 single point, with a search for lower electronic states, 3 runs (95 atoms): 32 to 65 s each on 16 vCPUs (AMD EPYC).", "RPBE single point, with a search for lower electronic states, 3 runs (95 atoms): 28 to 64 s each on 16 vCPUs (AMD EPYC, Intel Xeon).", "HSE06-D3(BJ) single point, with a search for lower electronic states, 2 runs (95 atoms): 13 s each on one H200.", "ωB97M-V single point, with a search for lower electronic states, 2 runs (95 atoms): 22 to 24 s each on one H200.", "rev-vdW-DF2 single points on 5 structures in the DFT code, with a search for lower electronic states (101 atoms): 417 s on 16 vCPUs (Intel Xeon).", "RPBE single points on 5 structures in the DFT code, with a search for lower electronic states (101 atoms): 220 s on 16 vCPUs (Intel Xeon).", "HSE06-D3(BJ) single points on 5 structures in the DFT code, with a search for lower electronic states (101 atoms): 67 s on one H100.", "ωB97M-V single points on 5 structures in the DFT code, with a search for lower electronic states (101 atoms): 131 s on one H100.", "r²SCAN+rVV10 force constants by finite differences in the DFT code, 6 runs (95 to 101 atoms): 201 to 1,211 s each on 16 vCPUs (AMD EPYC, Intel Xeon).", "r²SCAN+rVV10 force constants by finite differences in the DFT code, 2 runs (6 atoms): 137 to 223 s each on 8 vCPUs (AMD EPYC, Intel Xeon).", "search for bound states with the learned potential PET-MAD and D3(BJ) (101 atoms): 179 s on 16 vCPUs (Intel Xeon).", "search for low forms with the learned potential PET-MAD and D3(BJ) (95 atoms): 920 s on 16 vCPUs (Intel Xeon).", "HSE06-D3(BJ) single point, with a search for lower electronic states (95 atoms): 477 s on 16 vCPUs (Intel Xeon).", "ωB97M-V single point, with a search for lower electronic states (95 atoms): 462 s on 16 vCPUs (AMD EPYC).", "r²SCAN+rVV10 relaxation of a molecule in the DFT code, with the learned potential OrbMol-v2 choosing the steps, 3 runs (6 atoms): 25 to 32 s each on 16 vCPUs (AMD EPYC).", "HSE06-D3(BJ) single point of a molecule in the DFT code, with a search for lower electronic states, 2 runs (6 atoms): 12 to 18 s each on one H200.", "ωB97M-V single point of a molecule in the DFT code, with a search for lower electronic states, 2 runs (6 atoms): 17 to 22 s each on one H200."]}